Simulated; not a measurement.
{"material": "BaHf₀.₇₅Sn₀.₂₅O₃/PbSnO₃ on PbSnO₃(001)", "family": "junctions of perovskite oxides", "design": {"substrate": "PbSnO3", "face": "001", "first": "BaHf0.75Sn0.25O3", "second": "PbSnO3"}, "junction": "BaHf₀.₇₅Sn₀.₂₅O₃/PbSnO₃ on PbSnO₃(001)", "structure": "perovskite", "substrate": "PbSnO₃", "face": "(001)", "method": {"program": "dft", "version": "0.2.0 for most permittivities and relaxations of superlattices", "settings": "PAW at 520 eV. Each layer is relaxed in r²SCAN as a strained bulk crystal. Its band edges are those of a dielectric-dependent hybrid, which is PBE0 with its share of exact exchange set once to the inverse of the layer's electronic permittivity in r²SCAN. r²SCAN adds the shifts from a finer k-mesh and from spin–orbit coupling. The potentials at the atoms of an r²SCAN superlattice line up the two layers, whose middles are held while the interfaces relax, and the barriers are the mean of its two interfaces'."}, "check_against_measurements": {"summary": "The barrier for holes was compared with five measured junctions (Schafranek et al., 2011; Treske et al., 2015; Baniecki et al., 2017; Kim et al., 2019; Hoffmann et al., 2026), which are too few for a verdict. Two of the five are photoemission values that their authors think 0.3 and 0.4 eV too small, and two more junctions were left out since laboratories disagree. Its mean error was 0.58 eV in a value, more than the measured values' mean size of 0.34 eV, and 0.43 eV in a change between two junctions, which beats predicting no change (0.73 eV) only through one of the five. Two barriers calculated as 1.1 eV were measured as 0.16 and 0.30 eV, and one calculated as −0.54 eV as 0.15 eV. HSE06, which hadn't been chosen beforehand, did better on the same five, with 0.37 eV in a value and 0.16 eV in a change. The barrier for electrons did worse than predicting no change, with a mean error of 1.2 eV on six junctions, whose values were derived from valence offsets and gaps, or from tunnelling fits that their authors call underestimates (Kim et al., 2017 and 2019; Cho et al., 2021). Alloys and the gaps are unchecked.", "properties": {"barrier for holes": {"bar": "missed, with too few cases, an error in a change of 0.43 eV, against a bar of 0.35 and 0.73 for predicting no change, and an error in a value of 0.58 eV, against a bar of 0.17", "least_change_taken_as_resolved": "0.75 eV"}}, "failed": {"barrier for electrons": "an error in a change of 0.83 eV, against a bar of 0.13 and 0.27 for predicting no change"}}, "warnings": "An alloy is one small ordered cell, the interfaces are undoped, and the atoms don't vibrate. Whether a layer could be grown, or would relax its strain, separate or take another structure, is untested. Each bulk layer keeps a centre of inversion, so a ferroelectric is calculated unpolarised. The superlattice's free planes can polarise. In five junctions with a titanate, barring their moves in the plane changed the r²SCAN line-up by up to 0.05 eV. Relaxed in the DFT code's r²SCAN, eleven alloys' lattice constants lay from 0.1% below to 0.8% above the interpolated ones, so an alloy's strains can be out by that much. Two B cations in equal amounts are in rock-salt order, whose gap may be far from a random alloy's. The layers share an AO plane at one interface and a BO₂ plane at the other, and the barriers are the mean of the two. Those planes leave no charge even where the cations' valences differ, so any electron gas is left out.", "definitions": "The barrier for electrons is the second layer's conduction edge less the first's, and that for holes is the first's valence edge less the second's. Of the four methods, the last is the result, and the only one that the check against measurements speaks of. The substrate only sets the lattice in the plane. Strain is positive under tension, against a lattice that in an alloy is interpolated linearly between calculated ones.", "barriers_from_the_first_layer_into_the_second_eV": {"r²SCAN": {"electrons": -2.07, "holes": -0.462}, "HSE06": {"electrons": -2.223, "holes": -0.653}, "dielectric-dependent hybrid": {"electrons": -2.406, "holes": -0.934}, "that hybrid with spin–orbit coupling": {"electrons": -2.376, "holes": -0.918}}, "calculated_alignment": "straddling (type I)", "layers": [{"material": "BaHf₀.₇₅Sn₀.₂₅O₃", "is_an_ordered_model_of_an_alloy": true, "strains_along_the_cell_vectors_in_the_plane_percent": [-2.24, -2.24], "principal_strains_in_the_plane_percent": [-2.24, -2.24], "strain_along_the_growth_percent": 1.41, "mean_bonds_A": {"Hf–O": 2.068, "Sn–O": 2.057}, "mean_B_O_B_angles_degrees": {"in the plane": 172.2, "across the plane": 180.0}, "electronic_permittivity_r2scan": 4.28, "share_of_exact_exchange": 0.234, "orbitals_of_the_edges_r2scan": {"valence": {"O 2p": 0.994}, "conduction": {"Hf 5d": 0.996}}, "gap_eV": {"r²SCAN": 4.723, "HSE06": 5.755, "dielectric-dependent hybrid": 6.362, "that hybrid with spin–orbit coupling": 6.297}, "structure_before_relaxing_A": {"symbols": ["O", "O", "O", "O", "O", "O", "O", "O", "O", "O", "O", "O", "Hf", "Hf", "Hf", "Sn", "Ba", "Ba", "Ba", "Ba"], "cell": [[5.759, 0.0, 0.0], [0.0, 5.759, 0.0], [0.0, 0.0, 8.445051]], "positions": [[1.295775, 1.583725, -0.21113], [4.175275, 1.295775, 0.21113], [1.583725, 4.463225, -0.21113], [4.463225, 4.175275, 0.21113], [0.287945, 0.0, 2.111263], [2.591555, 2.8795, 2.111263], [1.295775, 1.583725, 4.433655], [4.175275, 1.295775, 4.011396], [1.583725, 4.463225, 4.433655], [4.463225, 4.175275, 4.011396], [-0.287945, 0.0, 6.333789], [3.167445, 2.8795, 6.333789], [0.0, 0.0, 0.0], [2.8795, 2.8795, 0.0], [0.0, 0.0, 4.222526], [2.8795, 2.8795, 4.222526], [2.8795, 0.0, 2.111263], [0.0, 2.8795, 2.111263], [2.8795, 0.0, 6.333789], [0.0, 2.8795, 6.333789]]}, "structure_after_relaxing_A": {"symbols": ["O", "O", "O", "O", "O", "O", "O", "O", "O", "O", "O", "O", "Hf", "Hf", "Hf", "Sn", "Ba", "Ba", "Ba", "Ba"], "cell": [[5.759, 0.0, 0.0], [0.0, 5.759, 0.0], [1.7e-05, -6.4e-05, 8.44879]], "positions": [[1.299849, 1.57917, 8.448614], [4.179778, 1.299843, 0.000126], [1.579239, 4.459093, 8.448663], [4.459168, 4.179765, 0.000176], [0.000172, 2.5e-05, 2.115238], [2.879321, 2.879433, 2.112829], [1.502685, 1.388227, 4.22456], [4.37074, 1.502635, 4.224283], [1.388277, 4.256301, 4.224507], [4.256332, 4.370709, 4.224229], [5.758845, -9e-05, 6.333552], [2.879696, 2.879503, 6.335961], [0.0, 0.0, 0.0], [2.8795, 2.8795, 0.0], [9e-06, -3.2e-05, 4.224395], [2.879509, 2.879468, 4.224395], [2.879501, -3.4e-05, 2.124735], [-1.1e-05, 2.879493, 2.124683], [2.879516, -3e-05, 6.324054], [2.8e-05, 2.879443, 6.324107]]}}, {"material": "PbSnO₃", "is_an_ordered_model_of_an_alloy": false, "strains_along_the_cell_vectors_in_the_plane_percent": [0.0, 0.0], "principal_strains_in_the_plane_percent": [0.0, 0.0], "strain_along_the_growth_percent": -0.24, "mean_bonds_A": {"Sn–O": 2.066}, "mean_B_O_B_angles_degrees": {"in the plane": 160.4, "across the plane": 159.3}, "electronic_permittivity_r2scan": 5.58, "share_of_exact_exchange": 0.179, "orbitals_of_the_edges_r2scan": {"valence": {"O 2p": 0.794, "Pb 6s": 0.194, "Pb 6p": 0.005}, "conduction": {"O 2s": 0.125, "O 2p": 0.263, "Sn 5s": 0.56, "Pb 6s": 0.045, "Pb 6p": 0.006}}, "gap_eV": {"r²SCAN": 2.191, "HSE06": 2.878, "dielectric-dependent hybrid": 3.022, "that hybrid with spin–orbit coupling": 3.003}, "structure_before_relaxing_A": {"symbols": ["O", "O", "O", "O", "O", "O", "O", "O", "O", "O", "O", "O", "Sn", "Sn", "Sn", "Sn", "Pb", "Pb", "Pb", "Pb"], "cell": [[5.759, 0.0, 0.0], [0.0, 5.759, 0.0], [0.0, 0.0, 8.144]], "positions": [[1.295775, 1.583725, -0.203611], [4.175275, 1.295775, 0.203611], [1.583725, 4.463225, -0.203611], [4.463225, 4.175275, 0.203611], [0.287934, 0.0, 2.036], [2.591566, 2.8795, 2.036], [1.295775, 1.583725, 4.275611], [4.175275, 1.295775, 3.868389], [1.583725, 4.463225, 4.275611], [4.463225, 4.175275, 3.868389], [-0.287934, 0.0, 6.108], [3.167434, 2.8795, 6.108], [0.0, 0.0, 0.0], [2.8795, 2.8795, 0.0], [0.0, 0.0, 4.072], [2.8795, 2.8795, 4.072], [2.8795, 0.0, 2.036], [0.0, 2.8795, 2.036], [2.8795, 0.0, 6.108], [0.0, 2.8795, 6.108]]}, "structure_after_relaxing_A": {"symbols": ["O", "O", "O", "O", "O", "O", "O", "O", "O", "O", "O", "O", "Sn", "Sn", "Sn", "Sn", "Pb", "Pb", "Pb", "Pb"], "cell": [[5.759, 0.0, 0.0], [0.0, 5.759, 0.0], [0.0, 0.0, 8.124748]], "positions": [[1.300225, 1.57681, 7.831419], [4.179725, 1.30269, 0.293329], [1.579275, 4.45631, 7.831419], [4.458775, 4.18219, 0.293329], [0.369822, 0.029134, 2.031187], [2.509678, 2.908634, 2.031187], [1.300225, 1.57681, 4.355703], [4.179725, 1.30269, 3.769045], [1.579275, 4.45631, 4.355703], [4.458775, 4.18219, 3.769045], [5.389178, -0.029134, 6.093561], [3.249322, 2.850366, 6.093561], [0.0, -0.0, 0.0], [2.8795, 2.8795, 0.0], [0.0, -0.0, 4.062374], [2.8795, 2.8795, 4.062374], [2.92934, -0.06949, 2.031187], [-0.04984, 2.81001, 2.031187], [2.82966, 0.06949, 6.093561], [0.04984, 2.94899, 6.093561]]}}], "superlattice": {"thicknesses_A": {"BaHf₀.₇₅Sn₀.₂₅O₃": 23.2, "PbSnO₃": 26.4}, "atoms_held": [1, 3, 6, 8, 11, 14, 17, 20, 23, 26, 29, 31, 34, 36, 39, 42, 45, 48, 51, 53, 56, 59, 63, 66, 70, 73, 76, 79, 82, 85, 89, 92, 95, 98, 102, 105, 108, 111, 115, 118], "structure_before_relaxing_A": {"symbols": ["O", "O", "O", "O", "O", "O", "O", "O", "O", "O", "O", "O", "O", "O", "O", "O", "O", "O", "O", "O", "O", "O", "O", "O", "O", "O", "O", "O", "O", "O", "O", "O", "O", "Hf", "Hf", "Hf", "Hf", "Hf", "Hf", "Hf", "Hf", "Sn", "Sn", "Sn", "Ba", "Ba", "Ba", "Ba", "Ba", "Ba", "Ba", "Ba", "Ba", "Ba", "Ba", "O", "O", "O", "O", "O", "O", "O", "O", "O", "O", "O", "O", "O", "O", "O", "O", "O", "O", "O", "O", "O", "O", "O", "O", "O", "O", "O", "O", "O", "O", "O", "O", "O", "O", "O", "O", "O", "O", "O", "Sn", "Sn", "Sn", "Sn", "Sn", "Sn", "Sn", "Sn", "Sn", "Sn", "Sn", "Sn", "Sn", "Pb", "Pb", "Pb", "Pb", "Pb", "Pb", "Pb", "Pb", "Pb", "Pb", "Pb", "Pb", "Pb"], "cell": [[5.759, 0.0, 0.0], [0.0, 5.759, 0.0], [4.7e-05, -0.000176, 49.639604]], "positions": [[1.299879, 1.579058, 49.639428], [1.299849, 1.57917, 8.448614], [1.299866, 1.579106, 16.897404], [4.179795, 1.299779, 8.448916], [4.179812, 1.299715, 16.897706], [1.579269, 4.458981, 49.639477], [1.579239, 4.459093, 8.448663], [1.579256, 4.459029, 16.897453], [4.459185, 4.179701, 8.448966], [4.459202, 4.179637, 16.897756], [0.000172, 2.5e-05, 2.115238], [0.000189, 5.758961, 10.564028], [0.000206, 5.758897, 19.012818], [2.879321, 2.879433, 2.112829], [2.879338, 2.879369, 10.561619], [2.879355, 2.879305, 19.010409], [1.502685, 1.388227, 4.22456], [1.502702, 1.388163, 12.67335], [1.502719, 1.388099, 21.12214], [4.37074, 1.502635, 4.224283], [4.370757, 1.502571, 12.673073], [4.370774, 1.502507, 21.121863], [1.388277, 4.256301, 4.224507], [1.388294, 4.256237, 12.673297], [1.388311, 4.256173, 21.122087], [4.256332, 4.370709, 4.224229], [4.256349, 4.370645, 12.673019], [4.256366, 4.370581, 21.121809], [5.758845, 5.75891, 6.333552], [5.758862, 5.758846, 14.782342], [2.879696, 2.879503, 6.335961], [2.879713, 2.879439, 14.784751], [2.87973, 2.879375, 23.233541], [-0.0, 0.0, 0.0], [1.7e-05, 5.758936, 8.44879], [3.4e-05, 5.758872, 16.89758], [2.879517, 2.879436, 8.44879], [2.879534, 2.879372, 16.89758], [9e-06, 5.758968, 4.224395], [2.6e-05, 5.758904, 12.673185], [4.3e-05, 5.75884, 21.121975], [2.879509, 2.879468, 4.224395], [2.879526, 2.879404, 12.673185], [2.879543, 2.87934, 21.121975], [2.879501, 5.758966, 2.124735], [2.879518, 5.758902, 10.573525], [2.879535, 5.758838, 19.022315], [5.758989, 2.879493, 2.124683], [5.759006, 2.879429, 10.573473], [2.3e-05, 2.879365, 19.022263], [2.879516, 5.75897, 6.324054], [2.879533, 5.758906, 14.772844], [2.8e-05, 2.879443, 6.324107], [4.5e-05, 2.879379, 14.772897], [6.2e-05, 2.879315, 23.221687], [1.300272, 1.576634, 24.97203], [1.300272, 1.576634, 33.096778], [1.300272, 1.576634, 41.221526], [4.179772, 1.302514, 25.558688], [4.179772, 1.302514, 33.683436], [4.179772, 1.302514, 41.808184], [4.179725, 1.30269, 0.293329], [1.579322, 4.456134, 24.97203], [1.579322, 4.456134, 33.096778], [1.579322, 4.456134, 41.221526], [4.458822, 4.182014, 25.558688], [4.458822, 4.182014, 33.683436], [4.458822, 4.182014, 41.808184], [4.458775, 4.18219, 0.293329], [0.369869, 0.028958, 27.296547], [0.369869, 0.028958, 35.421294], [0.369869, 0.028958, 43.546042], [2.509725, 2.908458, 27.296547], [2.509725, 2.908458, 35.421294], [2.509725, 2.908458, 43.546042], [1.300272, 1.576634, 29.621063], [1.300272, 1.576634, 37.74581], [1.300272, 1.576634, 45.870558], [4.179772, 1.302514, 29.034405], [4.179772, 1.302514, 37.159152], [4.179772, 1.302514, 45.2839], [1.579322, 4.456134, 29.621063], [1.579322, 4.456134, 37.74581], [1.579322, 4.456134, 45.870558], [4.458822, 4.182014, 29.034405], [4.458822, 4.182014, 37.159152], [4.458822, 4.182014, 45.2839], [5.389225, 5.72969, 23.234173], [5.389225, 5.72969, 31.358921], [5.389225, 5.72969, 39.483669], [5.389225, 5.72969, 47.608417], [3.249369, 2.85019, 31.358921], [3.249369, 2.85019, 39.483669], [3.249369, 2.85019, 47.608417], [4.7e-05, 5.758824, 25.26536], [4.7e-05, 5.758824, 33.390108], [4.7e-05, 5.758824, 41.514855], [2.879547, 2.879324, 25.26536], [2.879547, 2.879324, 33.390108], [2.879547, 2.879324, 41.514855], [2.8795, 2.8795, -0.0], [4.7e-05, 5.758824, 29.327734], [4.7e-05, 5.758824, 37.452482], [4.7e-05, 5.758824, 45.577229], [2.879547, 2.879324, 29.327734], [2.879547, 2.879324, 37.452482], [2.879547, 2.879324, 45.577229], [2.929387, 5.689334, 27.296547], [2.929387, 5.689334, 35.421294], [2.929387, 5.689334, 43.546042], [5.709207, 2.809834, 27.296547], [5.709207, 2.809834, 35.421294], [5.709207, 2.809834, 43.546042], [2.829707, 0.069314, 23.234173], [2.829707, 0.069314, 31.358921], [2.829707, 0.069314, 39.483669], [2.829707, 0.069314, 47.608417], [0.049887, 2.948814, 31.358921], [0.049887, 2.948814, 39.483669], [0.049887, 2.948814, 47.608417]]}, "structure_after_relaxing_A": {"symbols": ["O", "O", "O", "O", "O", "O", "O", "O", "O", "O", "O", "O", "O", "O", "O", "O", "O", "O", "O", "O", "O", "O", "O", "O", "O", "O", "O", "O", "O", "O", "O", "O", "O", "Hf", "Hf", "Hf", "Hf", "Hf", "Hf", "Hf", "Hf", "Sn", "Sn", "Sn", "Ba", "Ba", "Ba", "Ba", "Ba", "Ba", "Ba", "Ba", "Ba", "Ba", "Ba", "O", "O", "O", "O", "O", "O", "O", "O", "O", "O", "O", "O", "O", "O", "O", "O", "O", "O", "O", "O", "O", "O", "O", "O", "O", "O", "O", "O", "O", "O", "O", "O", "O", "O", "O", "O", "O", "O", "O", "Sn", "Sn", "Sn", "Sn", "Sn", "Sn", "Sn", "Sn", "Sn", "Sn", "Sn", "Sn", "Sn", "Pb", "Pb", "Pb", "Pb", "Pb", "Pb", "Pb", "Pb", "Pb", "Pb", "Pb", "Pb", "Pb"], "cell": [[5.759, 0.0, 0.0], [0.0, 5.759, 0.0], [4.7e-05, -0.000176, 49.639604]], "positions": [[1.478079, 1.431582, 49.589269], [1.299849, 1.57917, 8.448614], [1.306111, 1.572404, 16.880853], [4.179795, 1.299779, 8.448916], [4.190863, 1.310183, 16.910368], [1.435078, 4.298484, 49.581104], [1.579239, 4.459093, 8.448663], [1.573261, 4.454082, 16.875764], [4.459185, 4.179701, 8.448966], [4.450575, 4.189607, 16.899753], [0.077275, -0.002785, 2.127447], [0.000189, 5.758961, 10.564028], [0.035226, 5.746681, 19.008731], [2.792949, 2.893152, 2.141039], [2.879338, 2.879369, 10.561619], [2.840484, 2.889465, 18.994328], [1.475984, 1.418492, 4.268509], [1.502702, 1.388163, 12.67335], [1.498129, 1.394802, 21.13359], [4.343251, 1.47993, 4.20134], [4.370757, 1.502571, 12.673073], [4.371705, 1.499301, 21.020975], [1.41427, 4.287196, 4.277383], [1.388294, 4.256237, 12.673297], [1.383107, 4.245559, 21.149413], [4.283317, 4.347828, 4.206818], [4.256349, 4.370645, 12.673019], [4.267904, 4.356002, 21.061936], [5.74107, 5.763575, 6.339775], [5.758862, 5.758846, 14.782342], [2.899506, 2.879951, 6.343168], [2.879713, 2.879439, 14.784751], [3.001295, 2.697073, 23.197917], [0.001272, 0.00699, 0.030071], [1.7e-05, 5.758936, 8.44879], [0.003659, 5.757903, 16.889878], [2.879517, 2.879436, 8.44879], [2.876242, 2.880437, 16.889286], [0.007308, 5.762823, 4.235205], [2.6e-05, 5.758904, 12.673185], [0.004669, 5.758062, 21.100202], [2.87536, 2.884806, 4.238747], [2.879526, 2.879404, 12.673185], [2.886434, 2.885389, 21.090978], [2.886886, 5.76916, 2.133401], [2.879518, 5.758902, 10.573525], [2.884539, 5.75969, 19.020259], [5.754524, 2.887261, 2.134841], [5.759006, 2.879429, 10.573473], [-0.002166, 2.87818, 19.000394], [2.880884, 5.760552, 6.327661], [2.879533, 5.758906, 14.772844], [-0.000234, 2.880879, 6.327993], [4.5e-05, 2.879379, 14.772897], [0.024789, 2.905726, 23.157636], [1.24324, 1.623015, 25.190753], [1.300272, 1.576634, 33.096778], [1.282514, 1.590442, 41.250523], [4.092989, 1.197923, 25.370185], [4.179772, 1.302514, 33.683436], [4.15814, 1.279572, 41.78813], [4.336126, 1.468954, 0.170216], [1.666189, 4.522975, 25.031525], [1.579322, 4.456134, 33.096778], [1.594554, 4.469584, 41.240597], [4.534004, 4.089584, 25.400083], [4.458822, 4.182014, 33.683436], [4.480225, 4.158755, 41.786595], [4.302481, 4.333745, 0.137592], [0.313331, -0.175863, 27.297438], [0.369869, 0.028958, 35.421294], [0.346766, 0.045542, 43.545061], [2.584596, 3.036529, 27.299864], [2.509725, 2.908458, 35.421294], [2.531908, 2.917369, 43.544119], [1.267302, 1.60841, 29.539479], [1.300272, 1.576634, 37.74581], [1.192216, 1.677088, 45.785466], [4.142229, 1.262011, 29.060494], [4.179772, 1.302514, 37.159152], [4.070699, 1.18636, 45.372074], [1.611571, 4.486393, 29.594522], [1.579322, 4.456134, 37.74581], [1.69007, 4.554617, 45.800049], [4.507733, 4.132246, 29.115903], [4.458822, 4.182014, 37.159152], [4.574558, 4.053298, 45.419115], [5.550489, 5.783607, 23.211095], [5.39994, 5.729979, 31.363063], [5.389225, 5.72969, 39.483669], [5.488661, 5.769684, 47.590506], [3.239564, 2.850213, 31.364389], [3.249369, 2.85019, 39.483669], [3.186334, 2.736907, 47.602492], [0.019322, 5.751614, 25.257258], [4.7e-05, 5.758824, 33.390108], [-0.01308, 5.751377, 41.508369], [2.870843, 2.868669, 25.25675], [2.879547, 2.879324, 33.390108], [2.891223, 2.87692, 41.509732], [2.888589, 2.894193, 0.047623], [-0.017995, 5.767724, 29.332826], [4.7e-05, 5.758824, 37.452482], [0.013271, 5.744837, 45.576691], [2.895554, 2.867365, 29.336071], [2.879547, 2.879324, 37.452482], [2.863433, 2.879442, 45.578627], [2.835253, 5.622667, 27.26151], [2.929387, 5.689334, 35.421294], [2.881444, 5.670715, 43.547854], [5.761283, 2.928462, 27.299635], [5.709207, 2.809834, 35.421294], [5.755568, 2.763824, 43.552326], [2.990967, 0.160415, 23.215288], [2.837331, 0.055639, 31.354178], [2.829707, 0.069314, 39.483669], [2.938951, 0.146424, 47.633025], [0.038244, 2.962122, 31.345252], [0.049887, 2.948814, 39.483669], [-0.056917, 2.928864, 47.622184]]}}, "run_times": ["r²SCAN relaxation of a strained layer in the DFT code, 4 runs (20 atoms): 51 to 95 s each on 16 vCPUs (AMD EPYC, Intel Xeon).", "r²SCAN bands and permittivity of a strained layer in the DFT code, 2 runs (20 atoms): 135 to 157 s each on 16 vCPUs (AMD EPYC).", "r²SCAN, HSE06, dielectric-dependent hybrid and spin–orbit levels of a strained layer in the DFT code, 2 runs (20 atoms): 162 to 242 s each on 16 vCPUs (AMD EPYC).", "r²SCAN relaxation of the superlattice (120 atoms): 346 s on 16 vCPUs (AMD EPYC)."]}